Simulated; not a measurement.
{"formula": "CsGdS2", "space_group": "P6_3/mmc", "property": "a calculation that gave no result", "of": {"calculation": "magnetocrystalline anisotropy", "settings": {"functional": "r2SCAN", "self-consistent": true}}, "method": {"name": "magnetocrystalline anisotropy, for the crystal as relaxed in r²SCAN+rVV10", "program": "dft"}, "notes": ["The remaining notes are on the crystal's structure and ground state.", "The gap in r²SCAN+rVV10 is typically 20 to 30% too narrow, by our tests.", "r²SCAN+rVV10 can choose the wrong magnetic order, or give one to a crystal that really has none."], "structure": {"cell": {"a": 4.104, "c": 16.028}, "sites": [["Cs", "2c", "1/3", "2/3", 0.25], ["Gd", "2a", 0, 0, 0], ["S", "4f", "1/3", "2/3", 0.5924]], "relaxed_in": "r²SCAN+rVV10", "starting_structure": "a measured one from the Crystallography Open Database"}, "ground_state": {"method": "r²SCAN+rVV10", "program": "dft", "energy_above_hull_meV_per_atom": 0, "magnetic_order": "antiferromagnetic"}, "notes_on_the_results": {"notes": ["The anisotropy is not settled, since the spins' response to spin–orbit coupling comes out unstable. An unstable response may be the method's fault, or the calculated collinear order may be no minimum."]}, "run_times": {"this_calculation": ["r²SCAN single point with force-theorem magnetic anisotropy, stopped by an error, 3 runs (16 atoms, 24 k-points, spin-polarised): 42 to 58 s each on 16 vCPUs (AMD EPYC), summing to 2.5 min."]}}